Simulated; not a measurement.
{"formula": "CsTlGeS3", "space_group": "P-1", "property": "band gap", "method": {"name": "HSE06, without phonons or spin–orbit coupling, but for the values that name the coupling", "program": "dft", "known_error": "In our tests on 150 semiconductors to which it gave 1 to 4 eV, HSE06 missed the measured gap by 0.3 eV on average, and was up to about 1 eV too narrow in ionic ones."}, "notes": ["HSE06's band edges were sought on its k-mesh, at points where the ground state's bands lie at or near their edges, and where its own levels pointed to a narrower gap. So a place that symmetry doesn't fix is usually taken from those bands, and is only rough.", "The change that spin–orbit coupling makes to the gap is from HSE06 made self-consistent with it.", "Coordinates of k are in the reciprocal axes of the conventional cell."], "values": {"band_gap_eV": 2.65, "gap_type": "indirect", "valence_top_at": "zone-boundary point k = (0.5, 0.5, 0.5)", "conduction_bottom_at": "near k = (0, 0, 0.33)", "least_direct_gap_eV": 2.94, "least_direct_gap_at": "zone-boundary point k = (0.5, 0.5, 0.5)", "band_gap_with_spin_orbit_eV": 2.61, "least_direct_gap_with_spin_orbit_eV": 2.86}, "structure": {"cell": {"a": 6.928, "b": 7.312, "c": 8.584, "alpha": 75.31, "beta": 66.42, "gamma": 65.48}, "sites": [["Cs", "2i", 0.2199, 0.4214, 0.1721], ["Tl", "2i", 0.4098, 0.8108, 0.382], ["Ge", "2i", 0.1223, 0.9522, 0.8098], ["S", "2i", 0.1508, 0.1753, 0.5889], ["S", "2i", 0.2404, 0.9887, 0.0102], ["S", "2i", 0.2896, 0.643, 0.743]], "relaxed_in": "r²SCAN+rVV10", "starting_structure": "a calculated one from the Open Quantum Materials Database"}, "ground_state": {"method": "r²SCAN+rVV10", "program": "dft", "energy_above_hull_meV_per_atom": 0, "band_gap_eV": 2.13, "band_gap_with_spin_orbit_eV": 2.1, "magnetic_order": "none"}, "run_times": {"this_property": ["HSE06 single point with band energies, 2 runs (12 atoms): 12 s (12 k-points, bands at 2 k-points) and 59 s (36 k-points, bands at 6 k-points) on 16 vCPUs (Intel Xeon).", "HSE06+SOC single point with band energies (12 atoms, 12 k-points, bands at 2 k-points): 4.0 min on 16 vCPUs (Intel Xeon).", "Together these used 82 vCPU-minutes."]}}